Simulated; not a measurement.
{"formula": "Zr2TiInN", "space_group": "P4/mmm", "property": "Bader charges", "method": {"name": "r²SCAN, with Bader's analysis of the density", "program": "our DFT code", "known_error": "In our tests on over 100 crystals, our DFT code's and VASP's mean charges of an element differed by 0.01 e in the median, and by about 0.3 e at most, in perchlorates, where our DFT code's match a calculation with all the electrons."}, "notes": ["A Bader charge is not an oxidation state: in a salt it's usually smaller, and in an alloy it also counts how the atoms share the space.", "Our own script averages the atoms' charges, and gives any maximum of the density on a bond between two like atoms of a non-metal or metalloid to those atoms.", "Electrons between the atoms, as in an electride, count as an atom's unless the density has a maximum there.", "The remaining notes are on the crystal's structure and ground state.", "r²SCAN can give a metal moments that are too large, or that the real one lacks, and can choose the wrong order."], "structure": {"cell": {"a": 4.586, "c": 4.084}, "sites": [["Zr", "2e", 0, 0.5, 0.5], ["Ti", "1a", 0, 0, 0], ["In", "1c", 0.5, 0.5, 0], ["N", "1b", 0, 0, 0.5]], "relaxed_in": "r²SCAN", "starting_structure": "a calculated one from the Alexandria database"}, "values": {"mean_charges_e": {"Zr": 1.26, "Ti": 1.03, "In": -1.5, "N": -2.04}, "mean_basin_volumes_Å3": {"Zr": 16.0, "Ti": 13.0, "In": 28.4, "N": 12.4}}, "ground_state": {"method": "r²SCAN", "program": "our DFT code", "energy_above_hull_meV_per_atom": 37, "magnetic_order": "antiferromagnetic"}, "run_times": {"this_property": ["Our DFT code, r²SCAN single point with Bader charges (10 atoms, 486 k-points, spin-polarised): 36 s on 4 vCPUs (AMD EPYC)."]}}